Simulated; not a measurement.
{"property": "XPS core-level shifts at a defect", "host": "orthorhombic Si₂N₂O", "formula": "Si2N2O", "space_group": "Cmc2_1", "defect": "Al on a site of Si next to a vacancy of O", "symbol": "Al_Si–v_O(+1)", "charge": 1, "series": ["Core-level shifts of Al in orthorhombic Si₂N₂O", "Core-level shifts of the host's atoms around a guest on a site of Si next to a vacancy of O in orthorhombic Si₂N₂O"], "method": "Every value is calculated by DFT, and not measured, in the plane-wave PAW program VASP 6.6.1. The cell has 160 sites, on a lattice from r²SCAN in our DFT code, with one mean-value k-point, a cutoff of 410 eV and the PAW files Al_GW, N, O and Si_GW. The start is the lowest state of this charge in an earlier search of many sites, shapes and spins, in r²SCAN and HSE06. Its relaxation is in the meta-GGA r²SCAN, as a closed shell. That state's bonds, charges and core levels are used to choose at most three atoms, within 5.5 Å of the defect. On that structure, r²SCAN, the screened hybrid HSE06 and the GGA PBEsol give each one's binding energy as the difference of two total energies (ΔSCF), without and with a whole core hole. Its electron leaves the cell, the valence electrons relax, and the atoms and the other core electrons are held. The hole has no spin, and there is no spin–orbit coupling. Such an energy holds a constant of the PAW file, so only its shift is given, from a reference in the same supercell. Our own code aligns each cell with the perfect one by its far atoms' core levels, and takes out the potential of a charged defect's images, as Kumagai and Oba's point charges (Phys. Rev. B 89, 195205) in the crystal's calculated static permittivity. Bader charges are from critic2, with the smooth valence density summed in the whole density's basins, so they can differ from all-electron ones. The warm-ups start from neutral atoms' density, which in a charged cell draws a harmless warning from VASP's mixer (BRMIX).", "definitions": "A positive shift is to a higher binding energy. It's that between two peaks of one sample, with one Fermi level, in the limit of few defects. A defect that moves the Fermi level also moves all the peaks together, which isn't counted. A charged defect's own potential is counted, with no screening by free carriers or by a nearby defect of the other sign. The initial-state part is from the Kohn–Sham core level in the ground state, and the screening part is the rest, which is negative where the electrons screen the hole better than at the reference. The final state is the one that an SCF with a closed shell reached, and there are no satellites, widths or intensities. Few atoms lie beside a dilute defect, so a shift doesn't show that its peak could be seen. A small v is a vacancy.", "lab_check": "This method missed its lab check, whose mark was a mean miss of 25%. On 36 shifts of a host's atom with one or two known bonds changed, r²SCAN's mean miss was 0.63 eV, or 56% of the measured shifts' mean size (59% in HSE06 and 52% in PBEsol). Of the 34 that were measured at 0.3 eV or more, it gave 33 the right sign and 1 almost no shift, but it gave the smaller shift of Si–H in silicon the wrong sign. All are lines of O, C, Si, Ge or As, so no metal's line was checked, and none was measured at a lone defect in a bulk crystal. They are of the same bond at a surface, at an interface or in a film, where its strain, screening and charge differ. Our shift was too large in 13 of the 14 where our defect was charged (mostly O–H), and too small in 15 of the 22 where it was neutral. On 6 shifts between two forms of a guest, mostly in heavily doped or implanted samples, r²SCAN's mean miss was 2.55 eV (89%), with every sign right. Most of that miss is from two shifts in SiO₂ between forms of opposite charge, which it made about 2.5 times too large.", "known_error": "In our tests in r²SCAN, a cell about twice as large moved 35 shifts at 16 charged defects by a mean 0.02 eV (1.5% of their mean size) and at most 0.08, and 12 shifts at 6 neutral ones by a mean 0.04 eV (6%) and at most 0.15, at a deep defect in silicon. A cutoff of 600 eV with harder PAW files for the light elements moved 20 shifts by a mean 0.01 eV (0.7%). Like atoms' core levels in the perfect cells differ by up to 0.04 eV, and mostly by under 0.01, so a shift of under 0.1 eV means little. Searching 61 defects again, with three times the random moves, found a lower state at 7 of their 183 stable charges (4%).", "notes": ["Any electrons in the empty site are counted in its neighbours' Bader charges, and can be shared out unevenly among like atoms, so only their sum is reliable.", "In our tests on a few gas molecules, the frozen core of this PAW file for Al put two Al 2p shifts a mean 0.15 eV (12%) off all-electron ΔSCF's in PySCF.", "In our tests on a few gas molecules, the frozen core of this PAW file for Si made Si 2p shifts about 10% larger than all-electron ΔSCF's in PySCF with bonds to F or Cl, and about 20% with bonds to O."], "lines": [{"line": "Al 2p", "atom": "Al1", "which": "the defect's own Al", "neighbours_in_r²SCAN": "3 N at 1.75 to 1.76 Å", "Bader_charge_in_r²SCAN_e": 2.37, "against": "the line of Al_Si(-1) in the same crystal", "shift_eV": {"r²SCAN": 2.11, "HSE06": 2.18, "PBEsol": 2.07}, "agreement_between_methods": "The three methods agree on the sign. They span 0.11 eV, or 5% of their mean size.", "parts_in_r²SCAN_eV": {"initial_state": 2.21, "screening": -0.1}, "alignment_and_images_included_in_r²SCAN_eV": 1.04, "reference_sites_in_r²SCAN": [{"neighbours": "1 O at 1.72 Å and 3 N at 1.83 to 1.84 Å", "Bader_charge_e": 2.44}]}, {"line": "N 1s", "atom": "N2", "which": "the N whose bonds the defect changes most, or one of several such, which is on or near a site of its own, 1.7 Å from the nearest part of the defect", "neighbours_in_r²SCAN": "2 Si at 1.70 to 1.71 Å and 1 Al at 1.75 Å", "Bader_charge_in_r²SCAN_e": -2.32, "against": "the line of N in the perfect crystal", "shift_eV": {"r²SCAN": 0.16, "HSE06": 0.15, "PBEsol": 0.15}, "agreement_between_methods": "The three methods agree on the sign. They span 0.01 eV, or 7% of their mean size.", "parts_in_r²SCAN_eV": {"initial_state": 0.23, "screening": -0.07}, "alignment_and_images_included_in_r²SCAN_eV": 0.49, "reference_sites_in_r²SCAN": [{"neighbours": "3 Si at 1.72 to 1.73 Å", "Bader_charge_e": -2.31}]}, {"line": "Si 2p", "atom": "Si5", "which": "the Si whose bonds the defect changes most, or one of several such, which is on or near a site of its own, 2.2 Å from the nearest part of the defect", "neighbours_in_r²SCAN": "3 N at 1.65 Å", "Bader_charge_in_r²SCAN_e": 2.94, "against": "the line of Si in the perfect crystal", "shift_eV": {"r²SCAN": 1.24, "HSE06": 1.39, "PBEsol": 1.21}, "agreement_between_methods": "The three methods agree on the sign. They span 0.18 eV, or 14% of their mean size.", "parts_in_r²SCAN_eV": {"initial_state": 1.47, "screening": -0.23}, "alignment_and_images_included_in_r²SCAN_eV": 0.47, "reference_sites_in_r²SCAN": [{"neighbours": "1 O at 1.63 Å and 3 N at 1.72 to 1.73 Å", "Bader_charge_e": 3.13}]}], "structure_in_r²SCAN": {"shape": "One Al lies 0.45 Å from a 4-fold site of Si, with 3 N at 1.75 to 1.76 Å. A 2-fold site of O is empty, 2.08 Å from the Al.", "largest_force_eV_per_Å": 0.02, "triplet_above_the_closed_shell_at_this_structure_and_k_point_eV": 3.85, "nearest_and_most_shifted_atoms": {"columns": "atom, x, y and z (Å from the defect's middle), Bader charge (e), and initial-state shift (eV; Al 2p, N 1s and Si 2p) from its own site in the perfect crystal, or for one of the defect's own atoms from its reference", "rows": ["Al1 -1.008 -0.203 -0.147 +2.37 +2.21", "N2 -1.540 1.214 0.723 -2.32 +0.23", "N3 -0.919 -0.258 -1.901 -2.31 +0.14", "N4 -0.907 -1.753 0.678 -2.32 +0.21", "Si5 3.128 -0.233 -0.140 +2.94 +1.47", "N6 3.524 1.141 0.677 -2.28 +1.76", "N7 2.993 -1.670 0.666 -2.29 +1.64", "N8 3.020 -0.286 -1.786 -2.27 +1.62", "Si9 -1.862 0.989 -2.582 +3.13 +0.27", "Si10 -1.843 -2.953 -0.101 +3.12 +0.33", "Si11 -0.562 -1.789 -2.562 +3.13 +0.38", "Si12 -1.875 0.999 2.375 +3.13 +0.30", "Si13 -0.572 -1.802 2.338 +3.13 +0.40", "Si14 -1.891 2.672 -0.103 +3.13 +0.32", "N15 -1.506 2.485 -1.780 -2.31 +0.40", "N16 -0.936 -0.276 3.078 -2.31 +0.48", "Si17 2.588 -1.790 2.366 +3.13 +0.85", "Si18 3.896 0.982 2.387 +3.13 +0.84", "Si19 3.903 2.678 -0.122 +3.13 +0.89", "Si20 3.906 -2.966 -0.114 +3.12 +0.83"]}, "references": {"Al_Si(-1)": "One Al lies on a 4-fold site of Si, with 1 O at 1.72 Å and 3 N at 1.83 to 1.84 Å."}, "primitive_cell_Å": ["0.0000 0.0000 4.8559", "4.4423 2.7505 0.0000", "-4.4423 2.7505 0.0000"], "supercell_matrix": [[-2, 2, 1], [-2, -2, -1], [0, -2, 1]], "nearest_image_Å": 13.5}, "run_times": ["r²SCAN relaxation in VASP, with core levels and a triplet's single point, 2 runs (159 to 160 atoms): 698 to 1,077 s each on 16 vCPUs (AMD EPYC).", "r²SCAN relaxation of the perfect cell in VASP, with core levels (160 atoms): 292 s on 16 vCPUs (AMD EPYC).", "r²SCAN single point in VASP, and its Bader charges in critic2, 3 runs (159 to 160 atoms): 229 to 393 s each on 16 vCPUs (AMD EPYC).", "r²SCAN single points without a core hole and with each, in VASP, from a semilocal warm-up, 4 runs (159 to 160 atoms): 541 to 853 s each on 16 vCPUs (AMD EPYC).", "HSE06 single point without a core hole, in VASP, from a semilocal warm-up, 3 runs (159 to 160 atoms): 838 to 1,002 s each on 16 vCPUs (AMD EPYC, Intel Xeon).", "HSE06 single point with a core hole, in VASP, from a semilocal warm-up, 6 runs (159 to 160 atoms): 655 to 994 s each on 16 vCPUs (AMD EPYC).", "PBEsol single points without a core hole and with each, in VASP, from a semilocal warm-up, 4 runs (159 to 160 atoms): 149 to 481 s each on 16 vCPUs (AMD EPYC).", "PBEsol single point without a core hole, in VASP, from a semilocal warm-up (160 atoms): 70 s on 16 vCPUs (AMD EPYC)."]}